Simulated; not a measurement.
{"property": "capture of carriers at a defect's level", "host": "α-Al₂O₃", "formula": "Al2O3", "space_group": "R-3c", "defect": "Cl on a site of O next to Y on a site of Al", "symbol": "Cl_O–Y_Al", "level": "(0/-1)", "series": ["Capture at the levels of Cl_O–Y_Al in α-Al₂O₃", "Capture at the (0/-1) level of Cl_O in α-Al₂O₃, alone and with a neighbouring defect", "Capture at the (0/-1) level of Y_Al in α-Al₂O₃, alone and with a neighbouring defect"], "method": "Every value is calculated by DFT, and not measured, in our plane-wave PAW DFT code. Each is under its method's name: the screened hybrid HSE06; DD-r²SCAN, which is r²SCAN with a share of 1/ε∞ = 0.322 of unscreened exact exchange; the middle-range hybrid HISS; or plain r²SCAN, whose gap is too narrow. The cell has 190 sites, on r²SCAN's lattice, with one mean-value k-point and smooth cutoffs centred on 510 eV (HSE06 and HISS) and 540 eV (DD-r²SCAN and r²SCAN). Each charge's start came from a search of many sites, shapes and spins in r²SCAN and HSE06, on an earlier build. HSE06 relaxed those starts. To find two states that a downhill path joins, one charge's structure is then given the other charge and relaxed. Each method relaxed both states at those spins, and followed each along the line through the minima, with closed shells kept unpolarised. Lower electronic states were searched for at both minima's structures, and not at the other points. The points take a looser SCF tolerance than the default, which moved a test's energy by under 0.2 meV. Where the carrier leaves its orbital on the defect, the difference of the two curves is extended as a straight line. Levels have Kumagai and Oba's correction (Phys. Rev. B 89, 195205), and count from that method's own band edges. The ions beyond the cell are added, as a second vibration that a point charge displaces, to the relaxation energies, Huang–Rhys factors, light, barriers and cross-sections. Cross-sections follow Alkauskas, Yan and Van de Walle (Phys. Rev. B 90, 075202), on each method's anharmonic curves. All take HSE06's electron–phonon coupling with the bands within 26 meV of the edge, uncorrected for the cell's charge, and a point charge's Sommerfeld factor at HSE06's harmonic mean mass. That analysis is by our own code. There is no spin–orbit coupling, dispersion term, vibrational entropy or narrowing of the gap by vibrations.", "lab_check": {"result": "This kind missed most of the marks that were set before it was compared with measurements. Only its levels passed. The figures are HSE06's, mostly for Si, Ge and GaN, and no gate oxide or silicon nitride was checked.", "levels": "Passed in HSE06 and DD-r²SCAN, and missed in the other two. 55 of 57 were found, and missed by 0.13 eV on average (10% of the gap), and by up to 0.67. DD-r²SCAN's missed by 0.13, HISS's by 0.18 and r²SCAN's by 0.28. Differences within a host missed by 0.14 eV, which is 90% of their mean size, though those over 0.2 eV had the right sign in 93% of pairs. The only three in oxides (Ga₂O₃ and ZnO) were all about 0.4 eV too shallow (34 to 71% of their depth). HSE06's gaps of GaN and AlN are 8% too narrow, and the other hybrids' 5 to 16% too wide. Oxides' gaps may be further off.", "relaxation_energies": "Missed. 20 were too large by 0.17 eV on average (53% of the measured mean), as an offset and not a factor, and the other hybrids' were larger still. In GaN about 0.07 eV of that comes from how the measured ones are defined. Changes within a host were good to 28%, and those over 0.1 eV had the right sign in 96% of pairs. Ten phonon energies were 37% too low, largely as they leave out the ions beyond the cell.", "light": "Missed. All 16 energies were too low, by 0.45 eV on average (17%; DD-r²SCAN's missed by 12% and HISS's by 11%) and by up to 1.3 in ZnO, though changes over 0.2 eV within a host all had the right sign. Ten widths in GaN were within 11% on average, but their order was unreliable.", "cross_sections": "Missed badly. 30 of 44 got a value. The 16 that release under three times their relaxation energy were off by a median factor of 10, and by up to 10⁵. The other 14 were off by a median factor of about 6,000, and by up to 10¹⁰ or more, nearly all too low, as were all 7 at attractive centres.", "barriers": "Missed. The cross-sections' own had a value for only 11, which missed by 0.02 eV on average, or as much as their size. Of the 16 classical barriers on the curves, 8 were under 0.1 eV, and the rest were 0.12 to 2.3 eV. So a high barrier or a small cross-section here doesn't show that the real capture is slow."}, "known_error": "A random sample, of 69 levels of 25 defects, was repeated in HSE06 in a cell about twice as large, at one k-point. In gaps over 2 eV the levels moved by 0.3% of the gap on average, the relaxation energies by 1.5% of their mean and the barriers by 5% of theirs. In narrower gaps those were 1.3%, 7% and 27%, the last mostly in a few cases. Cross-sections typically moved under twofold, but at worst by over 10⁵ (in Ge). By the later, fuller set of those repeats, about one in nine distances between the minima, and one in seven Huang–Rhys factors, moved by 10% or more. Searching 26 crossings in all coordinates changed their barriers by about 20% of their mean, and lowered 5 by over 0.1 eV. In a small cell, VASP's HSE06 repeated 172 sums of the two relaxation energies to 0.3% of their mean in the wider gaps, and to 0.5% in the narrower. In one more it ended in another electronic state, and was 55% higher. A barrier that rests on an extended curve is rough. Searching 61 defects again, with three times the random moves, found a lower state at 7 of their 183 stable charges (4%).", "definitions": "Q is the mass-weighted distance along the straight line from the higher charge's minimum (x = 0) to the lower's (x = 1). A charge's relaxation energy is its energy at the other's structure above its own minimum. Its phonon energy is from the cell's curvature along Q about that minimum, and its Huang–Rhys factor counts the phonons in its relaxation. A barrier on the curves is the least classical energy at which the two states meet, with the carrier at its band's edge. Tunnelling or a crossing off the line can make a real activation energy far lower, and a repulsive centre's field adds to it. Marcus's is (released − λ)²/4λ, for the mean relaxation energy λ, where the two are within twofold. A capture is inverted if it releases more than the final charge's relaxation energy. Light's energies are vertical ones, between the level and that band's edge. They're given where they lie in the gap and both charges keep the carrier on the defect, and don't show that it glows. A width is at half height, for a Gaussian. It takes one vibration along the line for all those in the cell, and so is narrower than they would give wherever soft and stiff ones both take part. A cross-section is for direct capture by many phonons alone, into one final structure, and is the coefficient over √(3kT/m), with the density-of-states mass. It leaves out capture through excited or hydrogen-like states, other vibrations, Auger capture and light, so a real one can be far larger. The carrier is taken to be in its band, though many oxides trap holes by themselves. A host's atom between the sites, with an empty site beside it, has sometimes just swung aside by about 1 Å, with its bonds whole. A small v is a vacancy.", "notes_with_values_in_HSE06_unless_they_name_another_method": ["Some of these results are doubtful; see the notes after them."], "band_gap_eV": {"HSE06": 8.11, "DD-r²SCAN": 10.15, "HISS": 9.45, "r²SCAN": 7.15}, "level_above_valence_band_eV": {"HSE06": 7.79, "DD-r²SCAN": 9.0, "HISS": 8.58, "r²SCAN": 7.13}, "distance_between_the_minima_u½Å": {"HSE06": 7.06, "DD-r²SCAN": 7.42, "HISS": 7.31, "r²SCAN": 6.94}, "longest_move_of_an_atom_Å": {"HSE06": 1.09, "DD-r²SCAN": 1.15, "HISS": 1.13, "r²SCAN": 1.06}, "part_of_each_relaxation_energy_from_ions_beyond_the_cell_eV": 0.39, "states": [{"charge": 0, "net_spin_μB": 1, "structure_in_HSE06": "One Cl lies on a 4-fold site of O, with 3 Al at 2.12 to 2.24 Å, 1 Y at 2.44 Å and 5 O at 2.68 to 2.74 Å. One Y lies 0.43 Å from a 6-fold site of Al, with 8 O at 2.10 to 3.06 Å and 1 Cl at 2.44 Å. Those two atoms are 2.44 Å apart.", "relaxation_energy_eV": {"HSE06": 2.89, "DD-r²SCAN": 2.98, "HISS": 3.05, "r²SCAN": 2.84}, "phonon_energy_meV": {"HSE06": 46, "DD-r²SCAN": 46, "HISS": 47, "r²SCAN": 46}, "Huang_Rhys_factor": {"HSE06": 58.0, "DD-r²SCAN": 59.0, "HISS": 61.0, "r²SCAN": 57.0}}, {"charge": -1, "net_spin_μB": 0, "structure_in_HSE06": "One Al lies between the sites, with 3 O at 1.80 to 1.84 Å. One Cl lies on a 4-fold site of O, with 3 Al at 2.16 to 2.29 Å, 1 Y at 2.51 Å and 6 O at 2.68 to 2.79 Å. One Y lies 0.48 Å from a 6-fold site of Al, with 7 O at 2.03 to 3.02 Å and 1 Cl at 2.51 Å. A 6-fold site of Al is empty, 1.11 Å from the Al, 3.21 Å from the Cl and 3.66 Å from the Y.", "relaxation_energy_eV": {"HSE06": 1.59, "DD-r²SCAN": 2.2, "HISS": 2.21, "r²SCAN": 1.23}, "phonon_energy_meV": {"HSE06": 45, "DD-r²SCAN": 46, "HISS": 47, "r²SCAN": 45}, "Huang_Rhys_factor": {"HSE06": 30.0, "DD-r²SCAN": 43.0, "HISS": 43.0, "r²SCAN": 22.0}}], "electron_capture": {"reaction": "Cl_O–Y_Al(0) + e⁻ → Cl_O–Y_Al(-1)", "centre": "neutral", "energy_released_eV": {"HSE06": 0.32, "DD-r²SCAN": 1.15, "HISS": 0.87, "r²SCAN": 0.02}, "barrier_rests_on_an_extended_curve_in": "DD-r²SCAN", "Marcus's_barrier_eV": {"HSE06": 0.41, "DD-r²SCAN": 0.2, "HISS": 0.3}, "absorbed_light_that_frees_the_carrier_eV": {"HSE06": 3.21, "DD-r²SCAN": 4.13, "HISS": 3.92, "r²SCAN": 2.86}, "direct_multiphonon_cross_section_at_300_K_cm²": {"HSE06": "under 1e-24", "DD-r²SCAN": "under 1e-24", "HISS": "under 1e-24", "r²SCAN": "under 1e-24"}, "in_HSE06": {"coupling_eV_per_u½Å": 0.12, "coupling_taken_at": "Cl_O–Y_Al(-1)", "Sommerfeld_factor_at_300_K": 1.0}}, "hole_capture": {"reaction": "Cl_O–Y_Al(-1) + h⁺ → Cl_O–Y_Al(0)", "centre": "attractive", "energy_released_eV": {"HSE06": 7.79, "DD-r²SCAN": 9.0, "HISS": 8.58, "r²SCAN": 7.13}, "barrier_on_the_curves_eV": {"HSE06": "over 2.5", "DD-r²SCAN": "over 2.5", "HISS": "over 2.5", "r²SCAN": "over 2.5"}, "Marcus's_barrier_eV": {"HSE06": "over 2.5", "DD-r²SCAN": "over 2.5", "HISS": "over 2.5"}, "emitted_light_eV": {"HSE06": 4.9, "DD-r²SCAN": 6.02, "HISS": 5.52, "r²SCAN": 4.29}, "its_width_at_0_K_eV": {"HSE06": 0.68, "DD-r²SCAN": 0.69, "HISS": 0.7, "r²SCAN": 0.68}, "doubts_on_the_cross_section": "An attractive centre often captures much faster through its hydrogen-like states.", "direct_multiphonon_cross_section_at_300_K_cm²": {"HSE06": "under 1e-24", "DD-r²SCAN": "under 1e-24", "HISS": "under 1e-24", "r²SCAN": "under 1e-24"}, "in_HSE06": {"coupling_eV_per_u½Å": 0.016, "coupling_taken_at": "Cl_O–Y_Al(-1)", "Sommerfeld_factor_at_300_K": 15.0}}, "agreement_between_methods": {"the_level_lies": {"in the gap's upper half": "HSE06, DD-r²SCAN, HISS and r²SCAN"}, "the_lower_barrier_on_the_curves_is": {"the electron's": "HSE06, DD-r²SCAN, HISS and r²SCAN"}, "the_electron's_capture_is": {"not inverted": "HSE06, DD-r²SCAN, HISS and r²SCAN"}, "the_hole's_capture_is": {"inverted": "HSE06, DD-r²SCAN, HISS and r²SCAN"}, "range_of_λ_among_the_hybrids_as_percent_of_its_mean": 16}, "atoms_in_HSE06": {"orbital_that_takes_the_carrier": "By Löwdin's projections at x = 0.5 and one k-point, which can make like atoms differ, it has 31% on Y1 (mostly d), 16% on Al5 (mostly p) and 9% on Al4 (mostly p), and 8% on the half of the atoms that is furthest from the defect.", "bonds_and_near_distances_that_change_most_Å_from_0_to_-1": ["Al5–O10 1.967 → 2.975", "O11–Al5 2.004 → 2.992", "Al5–O6 1.985 → 2.905", "O5–Al6 2.034 → 2.273", "Al6–O8 2.155 → 2.382", "O9–Al4 2.019 → 2.228"], "columns": "atom | place at x = 0, in Å from the defect's middle | move to x = 1, in Å | moments at x = 0 and 1, in μB | Bader charges likewise", "nearest_atoms": ["Cl1 | -0.46 -0.70 0.89 | 0.06 -0.04 0.00 | 0.10 0.00 | -0.98 -0.90", "Y1 | 0.46 0.70 -0.89 | 0.08 0.06 -0.01 | 0.50 0.00 | 1.73 2.03", "O1 | 1.48 2.48 -1.32 | 0.00 0.02 -0.01 | 0.04 0.00 | -1.70 -1.65", "Al1 | -2.35 -0.67 1.84 | 0.03 0.01 0.02 | 0.03 0.00 | 2.56 2.57", "O3 | -1.65 0.85 -1.35 | 0.09 -0.07 0.02 | 0.04 0.00 | -1.69 -1.66", "Al2 | 0.47 -2.33 -0.18 | -0.12 -0.08 -0.14 | 0.02 0.00 | 2.58 2.58", "Al3 | 0.38 0.87 2.25 | 0.07 -0.02 0.06 | 0.01 0.00 | 2.58 2.58", "O4 | 1.89 0.84 0.98 | -0.01 0.17 0.05 | 0.02 0.00 | -1.69 -1.71", "O5 | -1.11 -2.10 -1.37 | -0.14 -0.07 0.02 | 0.01 0.00 | -1.72 -1.71", "O6 | 1.25 -0.61 3.04 | -0.09 0.03 0.09 | 0.00 0.00 | -1.72 -1.70", "O7 | 3.41 0.83 -1.30 | 0.19 0.26 -0.05 | 0.01 0.00 | -1.72 -1.75", "Al4 | 2.79 -0.71 -2.21 | -0.10 0.03 0.26 | 0.01 0.00 | 2.59 2.46", "Al5 | 2.70 -0.63 1.69 | -0.10 0.06 -1.09 | 0.01 0.00 | 2.59 1.41", "Al6 | 0.36 -2.08 -2.77 | -0.04 0.00 -0.21 | 0.01 0.00 | 2.58 2.58", "O8 | 1.13 -3.50 -1.35 | 0.01 -0.10 0.01 | 0.00 0.00 | -1.72 -1.72", "O9 | 2.01 -1.95 -3.60 | -0.01 -0.04 -0.02 | 0.00 0.00 | -1.72 -1.72", "O10 | 3.42 -1.91 3.00 | 0.03 -0.06 0.09 | 0.00 0.00 | -1.73 -1.71", "O11 | 3.46 0.62 3.06 | 0.03 0.09 0.10 | 0.00 0.00 | -1.72 -1.71"]}, "curves_in_HSE06": {"columns": "x | Q in u½Å | the cell's energy in eV above its own minimum, of Cl_O–Y_Al(0) | of Cl_O–Y_Al(-1). Brackets mark a point that the curve leaves out, as one charge's electrons are changing their state there or before it, and a dash one that wasn't obtained.", "points": ["-0.39 | -2.74 | 2.627 | (3.785)", "-0.30 | -2.09 | 1.427 | (2.601)", "-0.20 | -1.44 | 0.628 | (1.816)", "-0.11 | -0.80 | 0.180 | (1.376)", "0.00 | 0.00 | 0.000 | (1.194)", "0.10 | 0.71 | 0.114 | (1.277)", "0.20 | 1.41 | 0.410 | (1.470)", "0.30 | 2.12 | 0.774 | (1.615)", "0.40 | 2.83 | 0.989 | (1.603)", "0.50 | 3.53 | 1.091 | 1.420", "0.60 | 4.24 | 1.188 | 1.109", "0.70 | 4.94 | 1.332 | 0.737", "0.80 | 5.65 | 1.567 | 0.378", "0.90 | 6.36 | 1.938 | 0.107", "1.00 | 7.06 | 2.494 | 0.000", "1.12 | 7.90 | 3.464 | 0.190", "1.21 | 8.51 | 4.461 | 0.630", "1.30 | 9.15 | 5.802 | 1.432", "1.38 | 9.77 | 7.485 | 2.639"]}, "host_crystal": {"primitive_cell_Å": ["-4.7596 0.0000 0.0000", "2.3798 -4.1219 0.0000", "-2.3798 1.3740 4.3321"], "supercell_matrix": [[-2, -3, -1], [0, 2, -1], [3, 0, -1]], "nearest_image_Å": 12.7, "means_over_directions_in_r²SCAN": {"optical_permittivity": 3.1, "static_permittivity": 10.1, "mean_longitudinal_optical_phonon_meV": 108}, "masses_of_one_band_and_valley_in_HSE06": {"electron": {"density_of_states": 0.38, "harmonic_mean": 0.38}, "hole": {"density_of_states": 2.1, "harmonic_mean": 0.9}}}, "notes_on_the_results": {"notes_with_values_in_HSE06_unless_they_name_another_method": ["Cl_O–Y_Al(0) is never the lowest charge (a negative U), by at least 0.09 eV: +1 and -1 are equal at 7.89 eV from the valence band's edge.", "The search for starts, in HSE06 or r²SCAN, met a state well under its own lowest Cl_O–Y_Al(-1), at this charge or another, in which the host had rearranged further or another defect had formed. That state wasn't taken as a start.", "At the other charge's structure Cl_O–Y_Al(-1) has a lower electronic state than the one whose values are given: by 0.39 eV in HSE06 (net spin 2 μB), 0.57 eV in DD-r²SCAN (net spin 2 μB), 0.47 eV in HISS (net spin 2 μB) and 0.25 eV in r²SCAN (net spin 0.1 μB).", "In HSE06 the relaxation energy of Cl_O–Y_Al(-1) is from a calculated point that the curves leave out, where the carrier has partly spread. The extended curve passes above it, at 2.45 eV, since the spreading lowers that point and the extension can overshoot.", "In HSE06, DD-r²SCAN, HISS and r²SCAN a curve has a hump between the minima, so the straight line is a poor path, and its barriers, phonon energies and cross-sections may be far off.", "In DD-r²SCAN the relaxation energy of Cl_O–Y_Al(-1) is from a calculated point that the curves leave out, where the carrier has partly spread. The extended curve passes above it, at 2.91 eV, since the spreading lowers that point and the extension can overshoot, so the electron's barrier is rough.", "In HISS the relaxation energy of Cl_O–Y_Al(-1) is from a calculated point that the curves leave out, where the carrier has partly spread. The extended curve passes above it, at 2.91 eV, since the spreading lowers that point and the extension can overshoot.", "In r²SCAN the relaxation energy of Cl_O–Y_Al(-1) is from a calculated point that the curves leave out, where the carrier has partly spread. The extended curve passes above it, at 2.42 eV, since the spreading lowers that point and the extension can overshoot."]}, "run_times": ["HSE06 relaxation and search for lower electronic states in our DFT code, 3 runs (190 atoms): 21 to 45 s each on one H100.", "HSE06 in our DFT code: both charges' relaxations, the points of both curves, and the searches for lower electronic states (190 atoms): 222 s on one H100.", "HSE06 relaxation of the perfect supercell, and band edges in the primitive cell, in our DFT code (190 atoms): 22 s on one H200.", "HSE06 electron–phonon couplings with the band edges in our DFT code (190 atoms): 126 s on one H100.", "DD-r²SCAN in our DFT code: both charges' relaxations, the points of both curves, and the searches for lower electronic states (190 atoms): 336 s on one H100.", "DD-r²SCAN relaxation of the perfect supercell, and band edges in the primitive cell, in our DFT code (190 atoms): 14 s on one H200.", "HISS in our DFT code: both charges' relaxations, the points of both curves, and the searches for lower electronic states (190 atoms): 313 s on one H100.", "HISS relaxation of the perfect supercell, and band edges in the primitive cell, in our DFT code (190 atoms): 28 s on one H200.", "r²SCAN in our DFT code: both charges' relaxations, the points of both curves, and the searches for lower electronic states (190 atoms): 1,145 s on 32 vCPUs (AMD EPYC 9755).", "r²SCAN relaxation of the perfect supercell, and band edges in the primitive cell, in our DFT code (190 atoms): 12 s on 32 vCPUs (AMD EPYC)."]}